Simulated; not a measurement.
{"formula": "BaCuScTe2Se", "space_group": "Cmcm", "property": "barrier to an ion's migration", "of": {"ion": "Cu", "charge": 1, "mechanism": "interstitial", "path": "the easiest"}, "method": {"name": "HSE06 in a supercell, on paths from nudged elastic bands in the learned potential PET-MAD", "program": "The DFT code, with UPET 0.3.1 and ASE 3.30 for the paths", "known_error": "In our tests on 21 barriers of charged defects in insulators, nearly all of them vacancies, HSE06 missed the measured one by 0.16 eV on average and was too low in 17, where r²SCAN missed by 0.13 eV."}, "notes": ["The barrier is the least energy, above the lowest form of one isolated interstitial, at which the hops that were found join into an endless path. The energy to make the interstitial, its binding to other defects, and zero-point motion are left out.", "The supercell has 72 atoms and repeats every 12.7 Å, with the crystal's lattice held. The interstitial is made by adding Cu⁺, against a uniform background charge, so no polaron goes with it. The lattice is r²SCAN+rVV10's, and HSE06's own could give another barrier. Nothing is added to HSE06 for the dispersion forces that the ground state's method has. The potential has no notion of charge, so its own energies may be those of another charge.", "The potential's own figures, the hops' lengths and the size corrections come from structures that the learned potential PET-MAD relaxed and DFT didn't. The potential was trained on r²SCAN, and has no notion of charge.", "Each energy has its own size correction, for the strain between the defect and its periodic copies, which the potential finds in a cell of 288 atoms.", "HSE06 samples the supercell's whole zone with a mesh of 4 k-points.", "The search follows a limited number of forms and hops, and can miss a lower path.", "Fixed settings of the search for hops, unless a run says otherwise: BFGS relaxes the defect's forms to 0.015 eV/Å or for 150 steps, whichever comes first. Each hop is first relaxed halfway along, in up to 5 of the roomiest ways past the atoms in between. Only hops that may bear on a barrier, and a few more, get a band, by one of those ways. Another way gets one only if its middle lies below that band's top, so a lower way can be missed. A band starts with 5 to 9 images between its ends, and has springs of 1 eV/Å² and the improved tangent. FIRE moves it to 0.3 eV/Å or for 25 steps, and then, with its top image climbing and looser limits for the others, to 0.04 eV/Å or for 80 steps. A band that passes a resting place is split there. A top image that hasn't settled is then moved on its own, by BFGS. A hop is given up if its ends relax to other places, if over 0.12 eV/Å is left on its top image, or if an atom jumps over 2.2 Å between images. In a larger cell BFGS relaxes each form and saddle to 0.01 eV/Å or for 110 steps, with a saddle kept from moving along its unstable mode, or along its band if none is found. It counts as lost there if its fastest atom's distance to one of its 4 nearest neighbours changes by over 0.3 Å. Any band still running 120 minutes into the search is stopped, and so is any relaxation at 180 minutes.", "Fixed settings of the denser bands in PET-MAD: up to 12 hops that still have no saddle, and may decide the easiest path or the barrier that was asked for, get such bands from two starts, and keep the lower. Those have 7 to 35 images between their ends, whatever number the run has set, and springs of 5 eV/Å². FIRE moves them whole for up to 250 steps, and only then do their top images climb, by BFGS. They are given up 220 minutes into the search, and in this potential the search's other two limits on time are 180 minutes longer than usual.", "Fixed settings of DFT's correction of a hop: it takes up to 10 quasi-Newton steps, which start from the potential's force constants and move no atom over 0.2 Å. They end once the next is predicted to change the energy by under 0.02 eV, or 0.06 after the last that is allowed, and that change is added. A saddle whose first forces reach 0.15 eV/Å (rms) is also tested by a step off it, if any step is left. HSE06 takes its own such steps after the semilocal functional's, from that one's geometry and force constants wherever it has settled the cell.", "The values leave out spin–orbit coupling.", "The remaining notes are on the crystal's structure and ground state.", "r²SCAN+rVV10 puts Cu's and Ag's filled d levels too high, so such a compound's gap is typically 0.6 to 1.1 eV too narrow, and can close.", "With spin–orbit coupling a gap in r²SCAN+rVV10 is usually too narrow, so it needn't be nearer the real one than the gap without."], "values": {"barrier_eV": 0.53, "path_crosses_the_crystal": "along a", "hops_calculated_in_DFT": [{"between": "form B and form C", "length_Å": 1.94, "direction": "along ⟨211⟩", "saddle_above_the_lowest_form_eV": 0.49}, {"between": "form D and form D", "atoms_move_by_Å": [1.87, 1.64, 0.95], "saddle_above_the_lowest_form_eV": 0.53}, {"between": "form C and form C", "atoms_move_in_step": false, "atoms_move_by_Å": [2.44, 1.56, 1.56], "saddle_above_the_lowest_form_eV": 0.59}, {"between": "form C and form D", "atoms_move_by_Å": [2.46, 1.64, 1.56], "saddle_above_the_lowest_form_eV": 0.59}, {"between": "form C and form D", "length_Å": 1.93, "saddle_above_the_lowest_form_eV": 0.6}], "energy_above_the_lowest_form_eV": {"form A": 0.0, "form B": 0.12, "form D": 0.52}, "neighbours_of_the_ion_that_moves_farthest": {"at_the_limiting_saddle": "1 Se at 2.38 Å and 4 Te at 2.87 to 3.00 Å", "nearest_other_atom_there": "Cu at 2.47 Å", "nearest_Se_there_had_they_not_moved": "2.14 Å"}, "size_correction_in_the_barrier_eV": 0.01, "by_the_learned_potential_alone": {"barrier_eV": 0.57, "energies_along_the_limiting_hop_without_size_correction_eV": [0.46, 0.5, 0.56, 0.5, 0.47, 0.47, 0.46], "limiting_hop_bows_by_Å": 0.3}}, "structure": {"cell": {"a": 4.225, "b": 14.522, "c": 10.556}, "sites": [["Ba", "4c", 0, 0.2656, 0.25], ["Cu", "4c", 0, 0.5277, 0.25], ["Sc", "4a", 0, 0, 0], ["Te", "8f", 0, 0.3652, 0.5535], ["Se", "4c", 0, 0.9393, 0.25]], "relaxed_in": "r²SCAN+rVV10", "starting_structure": "a calculated one from the Open Quantum Materials Database"}, "ground_state": {"method": "r²SCAN+rVV10", "program": "dft", "energy_above_hull_meV_per_atom": 4, "magnetic_order": "none"}, "notes_on_the_results": {"notes": ["As the potential relaxes it, without DFT, the interstitial can rest in several forms. Form A is at (0.50, 0.32, 0.05), with 3 Te at 2.55 to 2.62 Å, 1 Se at 2.59 Å and 1 Sc at 2.80 Å. Form B, which is 0.09 eV higher, is a pair of Cu atoms 2.40 Å apart, in place of one on a site of Cu. Form C, which is 0.33 eV higher, is a pair of Cu atoms 2.35 Å apart, in place of one on a site of Cu. Form D, which is 0.47 eV higher, is a pair of Cu atoms 2.42 Å apart, in place of one on a site of Cu.", "The search found no way from form A onto the endless path that is as low as the path itself, whose forms lie about 0.1 eV or more above that one. That difference is part of the barrier, which therefore suits interstitials that have had time to settle among their forms. One that is already on the path moves more easily.", "For comparison, r²SCAN+rVV10 by the DFT code puts the limiting saddle 0.51 eV above the same form of the interstitial, with the same correction for the cell's size, where HSE06 has 0.53. r²SCAN+rVV10's forces were already small for the interstitial, which it left as the potential had relaxed it.", "On the interstitial as the potential had relaxed it, HSE06 found forces of 0.09 eV/Å (rms), and took 1 step, which moved atoms by up to 0.03 Å. On the saddle as r²SCAN+rVV10 had relaxed it, HSE06 found forces of 0.10 eV/Å (rms), and took 1 step, which moved atoms by up to 0.04 Å.", "Of 40 candidate hops, the potential has a finished band for 33. The search dropped 5 of the 40 beforehand, for lying over about 5 eV halfway or for sliding to another resting place. With no correction for the cell's size, it has the limiting hop's top at 0.56 eV. The lowest hops that this calculation left to the potential are one from form C to form C, in which 3 atoms move, but not in step, by 2.46, 1.56 and 1.56 Å, with its top at 0.61 eV; one from form A to form A, of 3.10 Å, at 1.01 eV; one from form A to form A, of 4.22 Å along a, at 1.14 eV by a path that bows 2.0 Å. Those with no finished band include one from form A to form C, in which 2 atoms move, by 4.18 and 1.56 Å, whose roughly relaxed middle lies at 1.66 eV.", "HSE06's barrier was sought only for the easiest path. In the semilocal functional, the easiest path takes 0.51 eV, and joining hops into one network in all three directions takes 1.21 eV, by a calculation that rests partly on structures which only the potential relaxed.", "In the supercell the potential has 0.56 eV for the saddle that limits its own easiest path, and on the same structures, with no atom moved, a second potential, PET-OMat, has 0.49 eV."]}, "run_times": {"this_property": ["HSE06 single point (12 atoms, 24 k-points): 16 s on 16 vCPUs (AMD EPYC).", "HSE06 single point, 16 runs (73 atoms, 4 k-points, charged cell): 2.3 to 3.0 min each on 32 vCPUs (AMD EPYC), summing to 42 min.", "r²SCAN+rVV10 single point (12 atoms, 24 k-points): 14 s on 4 vCPUs (AMD EPYC).", "r²SCAN+rVV10 single point, 13 runs (73 atoms, 4 k-points, charged cell): 16 to 33 s each on 16 vCPUs (AMD EPYC), summing to 5.7 min.", "The learned potential PET-MAD, relaxations and nudged elastic bands for an interstitial's hops, then single points of the smaller cell in PET-OMat (73 atoms, at least 33 paths, minima and saddles relaxed again with 289 atoms): 39 min on 16 vCPUs (Intel Xeon).", "The learned potential PET-MAD, finite-difference Hessian to precondition DFT's steps, 8 runs (73 atoms): 41 to 73 s each on 4 vCPUs (AMD EPYC), summing to 8.1 min.", "Together these used 35 vCPU-hours."]}}